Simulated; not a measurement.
{"formula": "BaLaAuTeS2", "space_group": "Cmcm", "property": "spin–orbit splittings at the band edges", "method": {"name": "r²SCAN with spin–orbit coupling", "program": "dft", "known_error": "In our tests on 11 semiconductors with no atom heavier than tellurium, r²SCAN's split-off energies were typically 5% under the measured ones (in Carrier and Wei, arXiv:cond-mat/0403409), while its gaps are usually too narrow, and its spin splittings have had only one test against measurement (Sakano et al., arXiv:1205.3005)."}, "notes": ["The bands, and so the gap, were made self-consistent with spin–orbit coupling, with no atom moved.", "The crystal has an inversion, which with time reversal keeps every level twofold, so no band's spins are split.", "Coordinates of k are in the reciprocal axes of the conventional cell.", "The remaining notes are on the crystal's structure and ground state.", "The gap in r²SCAN+rVV10 is typically 20 to 30% too narrow, by our tests."], "structure": {"cell": {"a": 4.263, "b": 14.684, "c": 11.426}, "sites": [["Ba", "4c", 0, 0.2158, 0.25], ["La", "4a", 0, 0, 0], ["Au", "4c", 0, 0.5202, 0.25], ["Te", "4c", 0, 0.8991, 0.25], ["S", "8f", 0, 0.3762, 0.5737]], "relaxed_in": "r²SCAN+rVV10", "starting_structure": "a calculated one from the Open Quantum Materials Database"}, "values": {"r²SCAN_gap_without_the_coupling_eV": 1.34, "r²SCAN_gap_with_the_coupling_eV": 1.31, "valence_top_at": "zone-boundary point k = (0, 1, 0)", "conduction_bottom_at": "near k = (0, 0.58, 0)", "valence_spin_splitting_meV": 0, "valence_spin_splitting_coefficient_α_eV_Å": 0, "conduction_spin_splitting_meV": 0, "conduction_spin_splitting_coefficient_α_eV_Å": 0}, "ground_state": {"method": "r²SCAN+rVV10", "program": "dft", "energy_above_hull_meV_per_atom": 115, "magnetic_order": "none"}, "notes_on_the_results": {"notes": ["Without the coupling, neither edge is a threefold level that lies clear of the other bands, so no split-off energy is given."]}, "run_times": {"this_property": ["r²SCAN single point, 2 runs (12 atoms): 7 s (24 k-points) and 18 s (120 k-points) on 4 vCPUs (AMD EPYC).", "r²SCAN single point with band energies (12 atoms, 24 k-points, bands at 57 k-points): 8 s on 16 vCPUs (AMD EPYC).", "r²SCAN single point with band energies (12 atoms, 24 k-points, bands at 13 k-points): 14 s on 4 vCPUs (AMD EPYC).", "r²SCAN+SOC single point with band energies (12 atoms, 24 k-points, with a search for the band edges over many further k-points): 22 s on 16 vCPUs (AMD EPYC).", "Together these used 11 vCPU-minutes."]}}